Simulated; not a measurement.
{"formula": "SrCaPtZn", "space_group": "Amm2", "property": "Bader charges", "method": {"name": "r²SCAN, with Bader's analysis of the density", "program": "our DFT code", "known_error": "In our tests on over 100 crystals, our DFT code's and VASP's mean charges of an element differed by 0.01 e in the median, and by about 0.3 e at most, in perchlorates, where our DFT code's match a calculation with all the electrons."}, "notes": ["A Bader charge is not an oxidation state: in a salt it's usually smaller, and in an alloy it also counts how the atoms share the space.", "Our own script averages the atoms' charges, and gives any maximum of the density on a bond between two like atoms of a non-metal or metalloid to those atoms.", "Electrons between the atoms, as in an electride, count as an atom's unless the density has a maximum there.", "The values leave out spin–orbit coupling."], "values": {"mean_charges_e": {"Sr": 1.29, "Ca": 1.34, "Pt": -1.89, "Zn": -0.74}, "mean_basin_volumes_Å3": {"Sr": 21.5, "Ca": 16.3, "Pt": 39.0, "Zn": 29.1}}, "structure": {"cell": {"a": 4.35, "b": 4.365, "c": 11.163}, "sites": [["Sr", "2a", 0, 0, 0], ["Ca", "2b", 0.5, 0, 0.2846], ["Pt", "2a", 0, 0, 0.7113], ["Zn", "2b", 0.5, 0, 0.5939]], "relaxed_in": "r²SCAN", "starting_structure": "a calculated one from the Alexandria database"}, "ground_state": {"method": "r²SCAN", "program": "our DFT code", "energy_above_hull_meV_per_atom": 23, "magnetic_order": "none"}, "run_times": {"this_property": ["Our DFT code, r²SCAN single point with Bader charges (4 atoms, 2,112 k-points): 41 s on 4 vCPUs (AMD EPYC)."]}}